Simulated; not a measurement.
{"formula": "Sr2Sn", "space_group": "Pnma", "property": "point defect", "of": {"defect": "In on Sn's site"}, "method": {"name": "HSE06 supercell at one k-point, with the atoms held where r²SCAN left them after a search in PBEsol, and corrected for its size", "program": "VASP 6.6.1, with our DFT code for the band gap and the permittivities, our DFT code for the step to the valence-band top, and pydefect 0.10.1 for the correction", "known_error": "Only two deep acceptors' levels were checked, which were 0.06 and 0.13 eV deeper than measured. Any check of this hybrid's levels against measurement, here or in the notes, used r²SCAN's step from the supercell's highest filled level to the valence-band top. None was repeated with the hybrid's own step, which is used here. That step is calculated in our DFT code, and is taken to be the same in VASP."}, "notes": ["Charges from +1 to −1 were calculated, in a supercell of 48 atoms whose images lie 13.2 Å apart. There, at one mean-value k-point, away from Γ, VASP relaxed nine defect structures with PBEsol, and then, with r²SCAN, the best at each charge that the defect held. A relaxation stops, often at its first step in the second functional, once it is predicted to gain under 4 meV more in the first or 8 meV in the second, and that gain is counted. One that runs out of steps may have up to 50 meV left. The size correction (after Kumagai and Oba) uses a static permittivity of 21 to 25 by axis, from our DFT code's perturbation theory with r²SCAN. That functional gives this crystal a direct gap of only 0.52 eV, so the permittivity is a rough one, from a coarse k-mesh that avoids the points of high symmetry.", "Only the nearest neighbours are listed, so longer bonds may be left out."], "caution": "The crystal's structure or ground state is in some doubt; see the notes after the results.", "structure": {"cell": {"a": 8.462, "b": 5.377, "c": 10.102}, "sites": [["Sr", "4c", 0.0205, 0.25, 0.1793], ["Sr", "4c", 0.1544, 0.25, 0.5745], ["Sn", "4c", 0.2518, 0.25, 0.8941]], "relaxed_in": "r²SCAN", "starting_structure": "a measured one from the Crystallography Open Database"}, "values": {"host_band_gap_eV": 0.59, "stable_charges": [0, -1], "transition_levels": [{"charges": "0/-1", "above_valence_band_eV": 0.31, "below_conduction_band_eV": 0.29}]}, "ground_state": {"method": "r²SCAN", "program": "our DFT code", "energy_above_hull_meV_per_atom": 0, "magnetic_order": "none"}, "notes_on_the_results": {"notes": ["VASP then ran HSE06 on three of the defect's structures and on the perfect cell, with the atoms held. Those are the states that were stable in r²SCAN or might become so, and the hybrid hasn't tested any other charge. The valence-band top is the perfect cell's highest level, moved by HSE06's own step from its k-point to the true top, and the gap of 0.6 eV is HSE06's by our DFT code. These values leave out spin–orbit coupling, which narrows the ground state's gap by 0.02 eV. The step from the perfect cell's highest filled level to the valence-band top is 0.13 eV, by two HSE06 runs in our DFT code on r²SCAN's structures: the perfect supercell at its one k-point, and the crystal's own cell on a k-mesh. Having only one k-point shifts that level, usually downwards through the exact exchange, and counting the step from it cancels that error.", "As the Fermi level rises through the gap, the defect's charge goes from 0 to −1. (0/−1) lies 0.31 eV above the valence-band top and 0.29 eV below the conduction-band bottom. No positive state was found to be stable in the gap (though the crossing (+1/0) lies only 0.06 eV inside the valence band).", "Counting from the valence-band top, the study from r²SCAN's energies, in the same gap, has (0/−1) at 0.37 eV.", "At a charge of −1, it has 9 Sr at 3.32 to 3.96 Å, where Sn had 9 Sr at 3.33 to 3.96 Å. At a charge of 0, with one unpaired electron and 35% of the atoms' spin on one In, it has 9 Sr at 3.33 to 3.97 Å, where Sn had 9 Sr at 3.33 to 3.96 Å.", "The remaining notes are on the crystal's structure and ground state.", "Learned potentials relaxed some other structures of this formula and put them higher, and DFT didn't calculate them, so one may still be lower.", "At its size, the gap in r²SCAN is typically 20 to 40% too narrow, by our tests, and can be under half the real one."]}, "run_times": {"this_property": ["Our DFT code, r²SCAN single point, 2 runs (12 atoms): 14 s (24 k-points) and 25 s (90 k-points) on 4 vCPUs (Intel Xeon).", "Our DFT code, HSE06 single point with band energies (12 atoms, 32 k-points, bands at 2 k-points): 91 s on 32 vCPUs (AMD EPYC).", "Our DFT code, r²SCAN single point with band energies (12 atoms, 54 k-points, bands at 4 k-points): 20 s on 4 vCPUs (Intel Xeon).", "Our DFT code, r²SCAN DFPT permittivity and Born charges with their ground state (12 atoms, 24 k-points): 2.7 min on 16 vCPUs (AMD EPYC).", "Our DFT code, r²SCAN DFPT Γ-point phonons with their ground state (12 atoms, 24 k-points): 6.1 min on 16 vCPUs (AMD EPYC).", "pydefect, finite-size charge corrections, 12 runs: 2 to 3 s each on 4 vCPUs (AMD EPYC), summing to 30 s.", "Our DFT code, HSE06 single point of the perfect supercell for the step to the valence-band top (48 atoms, 1 k-point): 23 s on 16 vCPUs (Intel Xeon).", "Our DFT code, HSE06 single point with band edges for the step to the valence-band top (12 atoms, 45 k-points): 24 s on 16 vCPUs (Intel Xeon).", "Its runs, timed or not, include those on the perfect crystal, and the semilocal search for the defect's structures."]}}